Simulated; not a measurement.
{"formula": "Sr3HgIn", "space_group": "Cmcm", "property": "Bader charges", "method": {"name": "r²SCAN, with Bader's analysis of the density", "program": "our DFT code", "known_error": "In our tests on over 100 crystals, our DFT code's and VASP's mean charges of an element differed by 0.01 e in the median, and by about 0.3 e at most, in perchlorates, where our DFT code's match a calculation with all the electrons."}, "notes": ["Sites are numbered by element in the order of the structure's list, and are given only where an element's atoms differ by 0.05 e or more.", "A Bader charge is not an oxidation state: in a salt it's usually smaller, and in an alloy it also counts how the atoms share the space.", "Our own script averages the atoms' charges, and gives any maximum of the density on a bond between two like atoms of a non-metal or metalloid to those atoms.", "Electrons between the atoms, as in an electride, count as an atom's unless the density has a maximum there.", "The values leave out spin–orbit coupling."], "values": {"mean_charges_e": {"Sr": 1.15, "Hg": -1.58, "In": -1.87}, "charges_of_unlike_sites_e": {"Sr1": 1.11, "Sr2": 1.3, "Sr3": 1.04}, "mean_basin_volumes_Å3": {"Sr": 27.0, "Hg": 50.2, "In": 54.6}}, "structure": {"cell": {"a": 5.766, "b": 22.342, "c": 5.769}, "sites": [["Sr", "4c", 0, 0.0758, 0.25], ["Sr", "4c", 0, 0.2493, 0.25], ["Sr", "4c", 0, 0.4226, 0.25], ["Hg", "4c", 0, 0.6586, 0.25], ["In", "4c", 0, 0.8406, 0.25]], "relaxed_in": "r²SCAN", "starting_structure": "a calculated one from the Alexandria database"}, "ground_state": {"method": "r²SCAN", "program": "our DFT code", "energy_above_hull_meV_per_atom": 14, "magnetic_order": "none"}, "run_times": {"this_property": ["Our DFT code, r²SCAN single point with Bader charges (10 atoms, 280 k-points): 10 s on 16 vCPUs (Intel Xeon)."]}}